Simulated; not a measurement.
{"formula": "Sr3Ca2Ga2", "space_group": "C2/m", "property": "orbital make-up of the electronic states", "method": {"name": "r²SCAN, with Löwdin's projections of the states", "program": "our DFT code", "known_error": "In our tests on 61 crystals, our DFT code and VASP agreed within 0.05 eV on a centre and 1 point on a share nine times in ten, but another choice of orbitals often changes a share by 10 to 60% of itself, and typically moves a centre by 0.1 eV, or by 0.3 for an early metal's d and 0.7 for a metal's p."}, "notes": ["Our DFT code projects the states on free atoms' orbitals, made orthogonal by Löwdin's method, and our own script averages over energy, so counts and shares are approximate."], "caution": "Some of these results are doubtful; see the notes after them.", "structure": {"cell": {"a": 14.406, "b": 4.136, "c": 9.52, "beta": 113.21}, "sites": [["Sr", "2a", 0, 0, 0], ["Sr", "4i", 0.1221, 0, 0.4382], ["Ca", "4i", 0.3289, 0, 0.1672], ["Ga", "4i", 0.3162, 0, 0.7919]], "relaxed_in": "r²SCAN", "starting_structure": "a calculated one from the Alexandria database"}, "values": {"filled_shells": null, "shares_at_the_fermi_level_percent": null}, "ground_state": {"method": "r²SCAN", "program": "our DFT code", "energy_above_hull_meV_per_atom": 43, "magnetic_order": "ferromagnetic", "kind_of_order_is_decided_in_this_method": false}, "notes_on_the_results": {"notes": ["A run for this analysis departs from the ground state's: a moment differs by 0.20 μB. So one of the two isn't converged, or they are in different states. For that reason its figures, which follow, don't count as the crystal's values. Filled states per atom, of the shells that this analysis covers, with their centre, and in brackets their mean energies around the 10% and the 90% mark: Ga 4s, 1.7 electrons at −5.68 eV (−6.27 to −3.26); Ga 4p, 3.4 electrons at −1.00 eV (−2.13 to −0.24). Energies are from the Fermi level, and states are counted down to −17 eV. A shell may have gaps between its marks, and a little weight in a distant band can pull either one far out.", "A run for this analysis departs from the ground state's: a moment differs by 0.20 μB. So one of the two isn't converged, or they are in different states. For that reason its figures, which follow, don't count as the crystal's values. States at the Fermi level, per eV and per atom of each element: Sr 4d 0.585, Ca 3d 0.344, Ga 4s 0.018 and Ga 4p 0.585. So the states there are 41% Sr 4d, 16% Ca 3d, 1% Ga 4s, 27% Ga 4p and 15% in other orbitals. The d shells of Sr and Ca are wide enough to take in part of their neighbours' states, so their shares can be too high. All the states, of both spins, per eV and atom: 0.616 at the Fermi level. Below it they average 0.802 over 0.3 eV and 0.721 over 1.5 eV, and above it 0.844 and 0.946. Within 1.5 eV of the Fermi level, and averaged over about 0.1 eV, that density is highest (1.52) at +1.35 eV. It is lowest (0.40) at −1.40 eV.", "The remaining notes are on the crystal's structure and ground state.", "DFT often gives a metal weak moments that the real one lacks, so this one's may not be real."]}, "run_times": {"this_property": ["Our DFT code, r²SCAN single point with density of states, 8 runs (7 atoms, 2,312-point k-mesh for the density of states, spin-polarised): from 85 s (324 k-points) to 5.6 min (1,176 k-points) on 16 vCPUs (AMD EPYC), summing to 26 min.", "Of these, the runs added for the analysis of the shells (methods run: r²SCAN) used 3.2 vCPU-hours.", "Of these, the runs added for the analysis of the Fermi level (methods run: r²SCAN) used 3.6 vCPU-hours.", "A calculation may also rest on runs that weren't added for it."]}}